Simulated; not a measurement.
{"material": "amorphous Ta₀.₉In₀.₁O₂.₄ on GaN", "family": "amorphous insulators on GaN and silicon carbide", "design": {"channel": "GaN", "host": "Ta", "guest": "In", "share": 0.1, "nitrogen": 0}, "what": "one cell of amorphous Ta₀.₉In₀.₁O₂.₄", "formula": "In3Ta27O72", "method": "Quenched from the melt with the learned potential PET-MAD, which also gave the vibrations, and relaxed with its cell in r²SCAN (our DFT code). The gap with vibrations is from one snapshot, so its difference from the gap at rest is noisy. A gap is at Γ. It passes over one filled level for every 20 anions, and up to as many empty ones that are spread over fewer than ten atoms. The optical permittivity is from r²SCAN in VASP.", "check_against_measurements": {"summary": "Barriers for holes were compared with 18 photoemission values from three groups, mostly of simple oxides on GaN. A change of insulator within one group's values was 0.63 eV off, against 1.03 eV for predicting no change, but among the metal oxides alone it was hardly better than predicting no change. Barriers for electrons failed the same check (1.6 eV off, no better than no change), and oxynitrides, the interface's own dipole and the other properties are unchecked.", "properties": {"barrier for holes": {"bar": "missed, with an error in a change of 0.63 eV, where 0.5 was allowed and predicting no change gives 1.03", "least_change_taken_as_resolved": "0.65 eV"}}, "failed": {"barrier for electrons": "an error in a change of 1.63 eV, against a bar of 0.50 and 1.60 for predicting no change"}}, "known_limit": "Against 12 measured cases on GaN and SiC, ten of this method's conduction edges were within about 0.8 eV, as often high as low. MgO's was about 3 eV too low, and that of an oxide of Al and Ti 1.5 eV too high. So a change in the barrier for electrons between insulators was no better than predicting none.", "caveats": ["By our own rule, a cell is partly crystallised if its cations' strongest Bragg peak is over half a perfect crystal's. Glassy ones have 0.15 to 0.4 of it, and some lie between.", "The hybrid's gaps of these glasses can miss those of real films by about 2 eV either way. Silica's is 9.9 eV against a measured 8.9 (Afanas'ev and Stesmans, 2000), and MgO's barriers on GaN are 2.3 eV for holes and 0.1 for electrons, against a measured 1.2 and 2.8 (Supardan and colleagues, 2019)."], "quench_ps": 13.8, "partly_crystallised": false, "density_g_cm3": 7.199, "optical_permittivity_zz": 4.227, "gap_ev": {"r2scan": 4.03, "hse06": 5.12, "dielectric_dependent_pbe0": 5.758, "dielectric_dependent_pbe0_with_vibrations": 5.465}, "cations": {"In": {"anions_around": 5.0, "median_bond_angstrom": 2.097}, "Ta": {"anions_around": 5.741, "median_bond_angstrom": 1.96}}, "largest_force_left_ev_angstrom": 0.051, "structure_from_learned_potential": {"lattice_angstrom": [[11.491, 0.0, 0.0], [0.0, 11.491, 0.0], [0.0, 0.0, 11.491]], "sites_fractional": [["O", 0.9368, 0.898, 0.3139], ["Ta", 0.8593, 0.2837, 0.171], ["Ta", 0.5251, 0.9379, 0.1531], ["Ta", 0.7118, 0.696, 0.0005], ["O", 0.3818, 0.8816, 0.1371], ["O", 0.3901, 0.1997, 0.8864], ["O", 0.0987, 0.9574, 0.7626], ["Ta", 0.9667, 0.0558, 0.3192], ["Ta", 0.1134, 0.3295, 0.7067], ["O", 0.0447, 0.6671, 0.9423], ["O", 0.6657, 0.1417, 0.5775], ["O", 0.1009, 0.0324, 0.4497], ["Ta", 0.4765, 0.1327, 0.7707], ["Ta", 0.4427, 0.1866, 0.0573], ["O", 0.763, 0.7226, 0.3344], ["O", 0.4523, 0.3138, 0.1782], ["O", 0.7826, 0.7305, 0.5464], ["O", 0.3816, 0.5175, 0.0737], ["Ta", 0.4437, 0.5315, 0.4176], ["O", 0.1167, 0.2521, 0.8506], ["Ta", 0.2624, 0.9142, 0.7783], ["In", 0.2335, 0.4971, 0.1745], ["O", 0.1423, 0.656, 0.1762], ["O", 0.0353, 0.7109, 0.4294], ["O", 0.3752, 0.3696, 0.4275], ["O", 0.6327, 0.1595, 0.8187], ["O", 0.8702, 0.258, 0.8667], ["O", 0.5889, 0.8259, 0.5874], ["O", 0.3458, 0.5888, 0.5553], ["Ta", 0.8613, 0.4407, 0.5624], ["O", 0.3083, 0.8169, 0.4631], ["O", 0.9999, 0.2048, 0.0557], ["Ta", 0.7925, 0.5663, 0.268], ["O", 0.8529, 0.1201, 0.2237], ["O", 0.5327, 0.3753, 0.7086], ["O", 0.8938, 0.4031, 0.0548], ["O", 0.6155, 0.8197, 0.0848], ["Ta", 0.2758, 0.5957, 0.6985], ["O", 0.0065, 0.2903, 0.2617], ["O", 0.8828, 0.7552, 0.7458], ["O", 0.8947, 0.1207, 0.4511], ["O", 0.7478, 0.9435, 0.6956], ["Ta", 0.7148, 0.2709, 0.9088], ["O", 0.135, 0.3841, 0.0597], ["O", 0.3021, 0.5743, 0.3263], ["O", 0.2063, 0.9005, 0.2905], ["Ta", 0.1356, 0.2402, 0.1629], ["O", 0.5472, 0.3266, 0.9978], ["O", 0.4177, 0.9832, 0.7627], ["In", 0.2162, 0.9598, 0.112], ["O", 0.5263, 0.0514, 0.0146], ["O", 0.6733, 0.7818, 0.8631], ["Ta", 0.2583, 0.9681, 0.4374], ["O", 0.0623, 0.8683, 0.0906], ["O", 0.6809, 0.5778, 0.1398], ["O", 0.5686, 0.4519, 0.4985], ["O", 0.9199, 0.1039, 0.6725], ["O", 0.1073, 0.6233, 0.7128], ["O", 0.5772, 0.5699, 0.9615], ["Ta", 0.0085, 0.7213, 0.0897], ["O", 0.2765, 0.1526, 0.0874], ["O", 0.3985, 0.5564, 0.8005], ["O", 0.5633, 0.8982, 0.3153], ["O", 0.824, 0.6088, 0.9114], ["O", 0.245, 0.3205, 0.2552], ["Ta", 0.7931, 0.048, 0.5719], ["Ta", 0.0023, 0.3355, 0.9468], ["Ta", 0.527, 0.4684, 0.1053], ["O", 0.6289, 0.6221, 0.7071], ["O", 0.2884, 0.7589, 0.748], ["O", 0.8433, 0.522, 0.425], ["Ta", 0.4099, 0.2427, 0.3309], ["O", 0.2546, 0.9348, 0.9343], ["O", 0.2408, 0.9807, 0.6082], ["Ta", 0.9584, 0.6234, 0.8003], ["O", 0.5185, 0.4977, 0.2682], ["Ta", 0.5621, 0.5125, 0.7979], ["O", 0.2392, 0.4251, 0.6963], ["O", 0.1401, 0.1882, 0.6294], ["Ta", 0.5804, 0.2985, 0.5629], ["O", 0.5343, 0.6728, 0.4142], ["O", 0.341, 0.1045, 0.3942], ["Ta", 0.7151, 0.7838, 0.7018], ["O", 0.4734, 0.1064, 0.2094], ["O", 0.7437, 0.3369, 0.5918], ["O", 0.698, 0.4186, 0.8494], ["O", 0.005, 0.371, 0.5818], ["O", 0.7563, 0.9312, 0.454], ["O", 0.7384, 0.2285, 0.0654], ["Ta", 0.633, 0.8024, 0.4317], ["O", 0.5539, 0.2395, 0.4045], ["O", 0.8443, 0.7616, 0.0746], ["O", 0.9288, 0.5985, 0.2013], ["Ta", 0.9047, 0.7998, 0.4503], ["Ta", 0.0628, 0.0378, 0.6246], ["In", 0.2005, 0.723, 0.3446], ["O", 0.9581, 0.9076, 0.5609], ["O", 0.4511, 0.1945, 0.625], ["O", 0.7727, 0.3929, 0.2567], ["O", 0.0152, 0.4443, 0.8165], ["O", 0.8621, 0.5416, 0.6815], ["O", 0.105, 0.0849, 0.2223]]}, "structure_after_r2scan": {"lattice_angstrom": [[10.948, 0.233, 0.083], [0.233, 11.426, -0.114], [0.083, -0.114, 11.775]], "sites_fractional": [["O", 0.9044, 0.8876, 0.3169], ["Ta", 0.8589, 0.2692, 0.1607], ["Ta", 0.5057, 0.9341, 0.1667], ["Ta", 0.6916, 0.6992, 0.9989], ["O", 0.3438, 0.9085, 0.1697], ["O", 0.4185, 0.2103, 0.8876], ["O", 0.1063, 0.965, 0.7603], ["Ta", 0.9787, 0.033, 0.3356], ["Ta", 0.121, 0.3389, 0.7078], ["O", 0.0388, 0.6725, 0.9468], ["O", 0.6284, 0.1445, 0.6091], ["O", 0.0967, 0.0789, 0.4627], ["Ta", 0.4977, 0.1636, 0.7495], ["Ta", 0.4628, 0.1843, 0.0437], ["O", 0.7539, 0.7115, 0.3405], ["O", 0.4785, 0.3054, 0.17], ["O", 0.7682, 0.7268, 0.5464], ["O", 0.3915, 0.5181, 0.0824], ["Ta", 0.4341, 0.5294, 0.4179], ["O", 0.1646, 0.2724, 0.8538], ["Ta", 0.2811, 0.9265, 0.7689], ["In", 0.2307, 0.5123, 0.171], ["O", 0.145, 0.6789, 0.1754], ["O", 0.0267, 0.6946, 0.4334], ["O", 0.4004, 0.3555, 0.4432], ["O", 0.6564, 0.1621, 0.8298], ["O", 0.9142, 0.2311, 0.8642], ["O", 0.562, 0.8133, 0.594], ["O", 0.3261, 0.6077, 0.5453], ["Ta", 0.8573, 0.4331, 0.5539], ["O", 0.3299, 0.8339, 0.4106], ["O", 0.0298, 0.197, 0.0595], ["Ta", 0.7938, 0.5611, 0.2659], ["O", 0.8856, 0.1188, 0.2299], ["O", 0.5397, 0.3483, 0.7226], ["O", 0.8784, 0.3776, 0.0316], ["O", 0.5793, 0.8038, 0.0863], ["Ta", 0.2809, 0.6052, 0.6964], ["O", 0.0056, 0.3173, 0.2545], ["O", 0.8704, 0.7495, 0.745], ["O", 0.8649, 0.1024, 0.4452], ["O", 0.7334, 0.9394, 0.6908], ["Ta", 0.7505, 0.2648, 0.9116], ["O", 0.1432, 0.3889, 0.0717], ["O", 0.2826, 0.5642, 0.3321], ["O", 0.1293, 0.9085, 0.3418], ["Ta", 0.146, 0.2503, 0.1853], ["O", 0.5775, 0.3329, 0.9964], ["O", 0.4256, 0.0153, 0.746], ["In", 0.2003, 0.9901, 0.0819], ["O", 0.5212, 0.0303, 0.0221], ["O", 0.6553, 0.7844, 0.8645], ["Ta", 0.2564, 0.9799, 0.4338], ["O", 0.0515, 0.8869, 0.0872], ["O", 0.6748, 0.5819, 0.1419], ["O", 0.5488, 0.4778, 0.5339], ["O", 0.9015, 0.1077, 0.666], ["O", 0.1121, 0.6308, 0.7286], ["O", 0.5814, 0.5625, 0.9587], ["Ta", 0.0014, 0.736, 0.0873], ["O", 0.2933, 0.1633, 0.0822], ["O", 0.4003, 0.5451, 0.7957], ["O", 0.556, 0.8899, 0.3163], ["O", 0.8192, 0.6063, 0.9126], ["O", 0.2711, 0.3166, 0.2683], ["Ta", 0.7691, 0.0509, 0.574], ["Ta", 0.0322, 0.3221, 0.9496], ["Ta", 0.5437, 0.4617, 0.1123], ["O", 0.6329, 0.6109, 0.7173], ["O", 0.3122, 0.7683, 0.7412], ["O", 0.8502, 0.5022, 0.4112], ["Ta", 0.4352, 0.2314, 0.3188], ["O", 0.2708, 0.9444, 0.9227], ["O", 0.2418, 0.9649, 0.5932], ["Ta", 0.9478, 0.6166, 0.8035], ["O", 0.5191, 0.4836, 0.2787], ["Ta", 0.5743, 0.4958, 0.8032], ["O", 0.244, 0.4313, 0.6712], ["O", 0.145, 0.1815, 0.6569], ["Ta", 0.545, 0.3114, 0.5487], ["O", 0.5203, 0.6684, 0.4077], ["O", 0.3511, 0.1061, 0.3855], ["Ta", 0.6967, 0.7808, 0.7042], ["O", 0.4998, 0.1049, 0.2124], ["O", 0.7312, 0.3344, 0.5643], ["O", 0.7257, 0.406, 0.8357], ["O", 0.005, 0.3544, 0.583], ["O", 0.7284, 0.928, 0.4674], ["O", 0.7508, 0.1924, 0.061], ["Ta", 0.6163, 0.796, 0.4398], ["O", 0.5809, 0.2291, 0.4016], ["O", 0.828, 0.7669, 0.0714], ["O", 0.93, 0.5977, 0.1907], ["Ta", 0.8956, 0.7965, 0.4543], ["Ta", 0.0579, 0.045, 0.6284], ["In", 0.1906, 0.7286, 0.3468], ["O", 0.962, 0.9095, 0.5512], ["O", 0.4158, 0.2183, 0.6183], ["O", 0.7583, 0.3881, 0.2323], ["O", 0.0166, 0.4399, 0.8207], ["O", 0.8682, 0.5367, 0.673], ["O", 0.1269, 0.0933, 0.235]]}, "run_times": ["r²SCAN and HSE06 on the channel's crystal in our DFT code (4 atoms): 11 s on 16 vCPUs (Intel Xeon).", "melt, quench and vibrations of the glass with PET-MAD, 6 runs (102 atoms): 977 to 1,163 s each on 4 vCPUs (Intel Xeon).", "r²SCAN relaxation of the glass in our DFT code, 6 runs (102 atoms): 359 to 1,834 s each on 16 vCPUs (Intel Xeon).", "levels of the glass in our DFT code, once with HSE06 and twice with dielectric-dependent PBE0, 6 runs (102 atoms): 379 to 1,268 s each on 16 vCPUs (Intel Xeon).", "melt and quench of the insulator on the channel with PET-MAD, 10 runs (279 atoms): 822 to 1,448 s each on 16 vCPUs (AMD EPYC, Intel Xeon).", "r²SCAN relaxation of the stack in our DFT code, 10 runs (369 atoms): 423 to 1,060 s each on 16 vCPUs (Intel Xeon)."]}